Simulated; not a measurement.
{"formula": "C18H19NO", "space_group": "P-1", "property": "refractive index and optical absorption", "method": {"name": "r²SCAN+rVV10 by independent particles, moved to HSE06's gap, without excitons, local fields, phonons or spin–orbit coupling", "program": "dft", "known_error": "In our tests on three crystals of molecules or rare-gas atoms the refractive index was 6 to 9% too high, partly because their relaxed cells are denser than the measured ones."}, "notes": ["Local fields, which are strong in a molecule or a molecular ion, would lower the index most along its bonds, and can halve the birefringence, though they hardly changed a carbonate's.", "The onsets rest on HSE06's gap, which is too narrow in such crystals, and leave out excitons, which lower a real edge and so take back much of that error, or reverse it. In our two tests, that gap lay 0.3 and 0.4 eV above the measured edge of absorption.", "Coordinates of k are in the reciprocal axes of the conventional cell.", "The remaining notes are on the crystal's structure and ground state.", "In a crystal of molecules, the gap in r²SCAN+rVV10 was typically 35 to 45% narrower than by G₀W₀ in our tests."], "values": {"refractive_index_at_long_wavelengths": 1.76, "electronic_permittivity": 3.1, "refractive_index_at_589_nm": 1.82, "refractive_index_at_589_nm_by_polarisation": {"at 43° from c": 1.61, "at 55° from b": 1.86, "at 35° from b": 1.96}, "birefringence_at_long_wavelengths": 0.286, "birefringence_at_589_nm": 0.35, "abbe_number": 18, "onset_of_direct_absorption_at_1_per_μm_eV": 4.19, "onset_above_band_gap_eV": 0.1, "onset_of_direct_absorption_at_10_per_μm_eV": 4.24, "direct_absorption_at_589_nm_per_μm": 0, "efficiency_of_an_ideal_solar_cell_0.5_μm_thick_by_direct_absorption_percent": 0.0}, "structure": {"cell": {"a": 8.052, "b": 10.035, "c": 10.744, "alpha": 64.83, "beta": 72.53, "gamma": 67.79}, "sites": [["C", "2i", 0.0221, 0.1446, 0.3024], ["C", "2i", 0.0389, 0.3764, 0.2896], ["C", "2i", 0.0483, -0.0093, 0.3277], ["C", "2i", 0.0702, 0.0463, 0.7152], ["C", "2i", 0.1024, 0.473, 0.3122], ["C", "2i", 0.1232, 0.2169, 0.3338], ["C", "2i", 0.1135, 0.5836, 0.7868], ["C", "2i", 0.1229, 0.7406, 0.7633], ["C", "2i", 0.2135, 0.932, 0.7806], ["C", "2i", 0.1985, 0.2337, 0.93], ["C", "2i", 0.2413, 0.7777, 0.8048], ["C", "2i", 0.2549, 0.4095, 0.3769], ["C", "2i", 0.2776, 0.1544, 0.3958], ["C", "2i", 0.2865, 0.4662, 0.7543], ["C", "2i", 0.3432, 0.2521, 0.4163], ["C", "2i", 0.3491, 0.3139, 0.8696], ["C", "2i", 0.3893, 0.3466, 0.9833], ["C", "2i", 0.4779, 0.7931, 0.1838], ["H", "2i", 0.0351, 0.5957, 0.2811], ["H", "2i", 0.0534, 0.1661, 0.6933], ["H", "2i", 0.0627, 0.5334, 0.8984], ["H", "2i", 0.0677, 0.3058, 0.9649], ["H", "2i", 0.1557, 0.9006, 0.3827], ["H", "2i", 0.1791, 0.1998, 0.8526], ["H", "2i", 0.235, 0.1304, 1.0206], ["H", "2i", 0.3062, 0.9632, 0.8113], ["H", "2i", 0.2723, 0.4247, 0.0254], ["H", "2i", 0.3054, 0.4831, 0.3968], ["H", "2i", 0.3437, 0.0314, 0.4298], ["H", "2i", 0.3549, 0.6895, 0.8535], ["H", "2i", 0.3646, 0.7432, 0.225], ["H", "2i", 0.4179, 0.619, 0.4521], ["H", "2i", 0.4381, 0.9007, 0.0976], ["H", "2i", 0.4264, 0.2394, 0.0707], ["H", "2i", 0.4641, 0.2067, 0.4633], ["H", "2i", 0.5024, 0.397, 0.9418], ["H", "2i", 0.4988, 0.8205, 0.2651], ["O", "2i", 0.3228, 0.6306, 0.5337], ["N", "2i", 0.3845, 0.4877, 0.6336]], "relaxed_in": "r²SCAN+rVV10", "starting_structure": "a measured one from the Crystallography Open Database"}, "ground_state": {"method": "r²SCAN+rVV10", "program": "dft", "energy_above_hull_meV_per_atom": 177, "magnetic_order": "none"}, "notes_on_the_results": {"notes": ["Every transition is moved up by 0.65 eV, which makes the least direct gap 4.11 eV, as in HSE06. The band gap in HSE06 is 4.09 eV, and without phonons nothing is absorbed between the two.", "The transition across r²SCAN+rVV10's least direct gap, at the zone-boundary point k = (0, 0, 0.5), is forbidden or nearly so: its Kane energy 2|p|²/m is under 0.01 eV. The first transition at that point whose mean Kane energy is 1 eV or more lies 0.12 eV higher.", "Some polarisation reaches 1 per μm at 4.18 eV, and at 4.88 eV all of them do, a spread of 0.69 eV. The first polarisation lies at 33° from a and the last at 45° from c, 83° apart.", "Up to 11 eV, the mean ε₂, smoothed by 0.1 eV, has peaks of 4.9 at 4.4 eV, 1.9 at 5.0 eV, 3.9 at 5.7 eV and 1.5 at 7.0 eV.", "The remaining notes are on the crystal's structure and ground state.", "Its volume ends 7% smaller than in the measured structure from which it began. The calculation leaves out thermal and zero-point expansion."]}, "run_times": {"this_property": ["HSE06 single point with band energies (78 atoms, 8 k-points, bands at 4 k-points): 27 s on 32 vCPUs (AMD EPYC).", "r²SCAN+rVV10 single point with independent-particle optics (78 atoms, 36 k-points, 282 bands, k·p interpolation between the k-points): 81 s on 16 vCPUs (AMD EPYC).", "r²SCAN+rVV10 single point with independent-particle optics (78 atoms, 36 k-points, 1 k-point for the optics, 107 empty bands): 44 s on 16 vCPUs (AMD EPYC).", "Together these used 48 vCPU-minutes."]}}